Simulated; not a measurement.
{"formula": "AgAs2Br", "space_group": "P3m1", "property": "spin–orbit splittings at the band edges", "method": {"name": "r²SCAN with spin–orbit coupling", "program": "dft", "known_error": "In our tests on 11 semiconductors with no atom heavier than tellurium, r²SCAN's split-off energies were typically 5% under the measured ones (in Carrier and Wei, arXiv:cond-mat/0403409), while its gaps are usually too narrow, and its spin splittings have had only one test against measurement (Sakano et al., arXiv:1205.3005)."}, "notes": ["The bands, and so the gap, were made self-consistent with spin–orbit coupling, with no atom moved.", "Coordinates of k are in the reciprocal axes of the conventional cell.", "The remaining notes are on the crystal's structure and ground state.", "r²SCAN+rVV10 puts Cu's and Ag's filled d levels too high, so such a compound's gap is typically 0.6 to 1.1 eV too narrow, and can close."], "structure": {"cell": {"a": 3.723, "c": 8.127}, "sites": [["Ag", "1a", 0, 0, 0], ["As", "1a", 0, 0, 0.3059], ["As", "1b", "1/3", "2/3", 0.4676], ["Br", "1c", "2/3", "1/3", 0.7966]], "relaxed_in": "r²SCAN+rVV10", "starting_structure": "a calculated one from the Alexandria database"}, "values": {"r²SCAN_gap_without_the_coupling_eV": 0.71, "r²SCAN_gap_with_the_coupling_eV": 0.68, "valence_top_at": "near k = (0.08, 0.08, 0.5)", "conduction_bottom_at": "near k = (0.31, 0, 0.16)", "valence_spin_splitting_meV": 15, "conduction_spin_splitting_meV": 23}, "ground_state": {"method": "r²SCAN+rVV10", "program": "dft", "energy_above_hull_meV_per_atom": 45, "magnetic_order": "none"}, "notes_on_the_results": {"notes": ["Without the coupling, neither edge is a threefold level that lies clear of the other bands, so no split-off energy is given.", "Spins at the valence edge: the band's two branches lie 15 meV apart. The edge is a valley away from the k-points at which time reversal makes them meet, so it has no linear coefficient. Of such points the band comes nearest to the edge at A, 341 meV lower, near which its branches part by 2αk, with α of 0.54 eV Å across [0 0 1] and next to nothing along it.", "Spins at the conduction edge: the band's two branches lie 23 meV apart. The edge is a valley away from the k-points at which time reversal makes them meet, so it has no linear coefficient. Of such points the band comes nearest to the edge at A, 165 meV higher, near which its branches part by 2αk, with α of 0.70 eV Å across [0 0 1] and next to nothing along it."]}, "run_times": {"this_property": ["r²SCAN single point, 2 runs (4 atoms): 6 s (108 k-points) and 13 s (450 k-points) on 4 vCPUs (Intel Xeon).", "r²SCAN single point with band energies, 3 runs (4 atoms, 243 k-points): from 10 s (bands at 21 k-points) to 16 s (bands at 169 k-points) on 4 vCPUs (Intel Xeon), summing to 38 s.", "r²SCAN+SOC single point with band energies (4 atoms, 196 k-points, with a search for the band edges over many further k-points): 12 s on 16 vCPUs (Intel Xeon).", "Together these used 7.0 vCPU-minutes."]}}